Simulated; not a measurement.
{"formula": "Fr2CoO3", "space_group": "Cmcm", "property": "magnetocrystalline anisotropy and orbital moments", "method": {"name": "r²SCAN with spin–orbit coupling, in the projected form, by second variation", "program": "dft", "known_error": "On insulators with first-row d³ or high-spin d⁵ ions in our tests, it missed the measured anisotropy by up to 0.35 meV per magnetic atom. On eight of those in the DFT code, second variation missed by up to 0.13 meV, which was half of that crystal's measured value, and gave the wrong sign for one with a tiny anisotropy. r²SCAN has no unique form for spins that can tilt. On 60 random magnets with small cells, in the DFT code but with older PAW data and coarser k-meshes, the spin–orbit part in its multicollinear form, which we trust less, differed from the projected form's by a median of 21%, and had the other sign for 6. In the projected form, second variation came within 10% of self-consistent runs for 56 of the 58 of those that had both."}, "notes": ["With so heavy an element, second variation can be a third off a self-consistent result.", "None of the insulators with first-row d³ or high-spin d⁵ ions that we set against measurement had a measured anisotropy over 0.3 meV per magnetic atom. Where the calculated one was larger, PBE and r²SCAN have differed by as much as a factor of two or three.", "The anisotropy is for 0 K, and includes the dipolar energy. We haven't tested the orbital moments against measurements.", "An element's sites are numbered as they come in the structure.", "The remaining notes are on the crystal's structure and ground state.", "Nearly all the compounds of Fr from which the hull is built are copies of like elements' compounds, so a missing competing phase is likelier than usual.", "In our tests on oxides, the gap in r²SCAN with a U missed measured ones by 0.5 eV on average, and was about as often too wide as too narrow.", "r²SCAN+U can choose the wrong magnetic order, or give one to a crystal that really has none."], "caution": "The crystal's structure or ground state is in some doubt; see the notes after the results.", "structure": {"cell": {"a": 13.449, "b": 6.942, "c": 6.067}, "sites": [["Fr", "8g", 0.1519, 0.2824, 0.25], ["Co", "4c", 0, 0.8477, 0.25], ["O", "4a", 0, 0, 0], ["O", "8g", 0.1105, 0.7144, 0.25]], "relaxed_in": "r²SCAN+U (U = 2.3 eV on Co)", "starting_structure": "a guess, made by putting other elements into another crystal's structure, with its cell estimated from like compounds, by learned potentials and a fit to DFT's volumes"}, "values": {"anisotropy_constant_MJ_per_m3": 0.55, "anisotropy_energy_meV_per_magnetic_atom": 0.48, "easy_axis": "a", "hard_axis": "c", "direction_is_clear_of_the_known_error": true, "orbital_moments_μB": {"spins along a": {"Co": 0.048, "O2": -0.004}, "spins along b": {"Co": 0.04, "O2": 0.002}}}, "ground_state": {"method": "r²SCAN+U", "program": "dft", "energy_above_hull_meV_per_atom": 17, "magnetic_order": "antiferromagnetic"}, "notes_on_the_results": {"notes": ["In the calculated order, spins are opposed in all of the Co–Co pairs at 3.70 Å. The real crystal's pattern can be another.", "Spin–orbit coupling is added to the collinear state by second variation. In r²SCAN the spin moments within atomic spheres are Co ±2.77, O2 ±0.48 μB. This calculation leaves out the U, so its moments and gap differ from the ground state's. The magnetic atoms are taken to be those of Co. Without spin–orbit coupling, and on a rough k-mesh, the gap is about 1.3 eV.", "The easiest direction is a. Spins along b cost 0.48 meV per magnetic atom more, and along c, the hardest, 0.90. The barrier between the first two is K = 0.55 MJ/m³.", "In meV per magnetic atom, the energy along b less that along a is made of +0.42 from spin–orbit coupling in second variation and +0.06 from the dipolar fields between the atoms (without a sample's shape). Half the change in each element's spin–orbit energy is Fr +0.24, Co +0.26, O −0.08. That splits what two elements cause together equally between them, and would add up to the first part if second order were exact.", "Orbital moments are means over a site's atoms, projected on orthogonalised (Löwdin) atomic orbitals, in second variation, and positive where parallel to the atom's spin.", "The dipolar part is summed over the spin density of the run without spin–orbit coupling. It leaves out each atom's field on itself, taking an atom to be all the points that lie nearest to it. With touching spheres as the atoms, it would be +0.05 meV per magnetic atom, in place of +0.06.", "In its projected form, r²SCAN sees the spin density only along the direction that is being tested, so a tilt of the spins away from that direction has no exchange field.", "The finest k-mesh has 144 points, with a smearing of 0.05 eV. The directions are compared by their free energies at that smearing. The PAW data and the cutoff, of 594 eV, are the defaults of the DFT code.", "The remaining notes are on the crystal's structure and ground state.", "The crystal lies 17 meV per atom above another structure of this formula, one built by analogy with a form of Cs₂CoO₃, in space group Cmce."]}, "run_times": {"this_property": ["r²SCAN single point (24 atoms, 18 k-points, spin-polarised): 51 s on 8 vCPUs (Intel Xeon).", "NumPy and SciPy, dipolar sum over the spin density: 49 s on 8 vCPUs (Intel Xeon).", "r²SCAN single point with force-theorem magnetic anisotropy, continued from the converged state, 2 runs (24 atoms, 18 k-points, spin-polarised): 2.2 min and 7.0 min (144-point k-mesh for the non-self-consistent bands) on 8 vCPUs (Intel Xeon).", "Together these used 87 vCPU-minutes."]}}